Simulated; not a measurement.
{"formula": "Sr2TiO4", "space_group": "I4/mmm", "property": "large polarons", "method": {"name": "r²SCAN, by Fröhlich's model and Feynman's solution of it, from the band masses, the Born charges and the vibrations at Γ", "program": "dft", "known_error": "In our tests on six simple semiconductors and halides, the electrons' coupling lay within 20% of the value that follows from measurements in five (listed by Devreese, arXiv:cond-mat/0004497) and was half of it in CuCl (whose measured phonon we took from memory), and holes, edges of d or f bands and compounds of Pb, Bi or Po weren't tested."}, "notes": ["Masses are in electron masses, at the polar phonons' energy from each band edge, and α is the Fröhlich coupling. The model leaves out short-range forces, which can trap a carrier whatever its α.", "Here k is in the reciprocal vectors of the cell that is given.", "The remaining notes are on the crystal's structure and ground state.", "The gap in r²SCAN is typically 20 to 30% too narrow, by our tests."], "caution": "The crystal's structure or ground state is in some doubt; see the notes after the results.", "structure": {"cell": {"a": 3.889, "c": 12.586}, "sites": [["Sr", "4e", 0, 0, 0.3547], ["Ti", "2a", 0, 0, 0], ["O", "4c", 0, 0.5, 0], ["O", "4e", 0, 0, 0.1578]], "relaxed_in": "r²SCAN", "starting_structure": "a measured one from the Crystallography Open Database"}, "values": {"electron_frohlich_coupling": 2.7, "electron_polaron_binding_meV": 211, "electron_polaron_mass_m_e": 1.7, "hole_frohlich_coupling": 3.73, "hole_polaron_binding_meV": 301, "hole_polaron_mass_m_e": 4.9, "mean_longitudinal_polar_phonon_meV": 76}, "ground_state": {"method": "r²SCAN", "program": "dft", "energy_above_hull_meV_per_atom": 0, "magnetic_order": "none"}, "notes_on_the_results": {"notes": ["ε∞ is 4.55 and ε₀ is 59.7, and 1/ε∞ − 1/ε₀, as a mean over directions, is 0.201. The longitudinal polar modes that screen most lie between 57 and 90 meV.", "Electrons, at Γ: the conductivity mass is 0.69, and α uses ⟨√m⟩² = 1.0. Summed over the polar modes, α is 2.70, and with a mean phonon of 75 meV the length √(ħ/2mω) is 7.0 Å. The polaron is bound by 211 meV, and its mass is 1.7. With the band's anisotropy, the coupling adds to the polaron's mass, to first order, as α = 3.90 would in a round band. By direction and band, the masses run from about 0.44 to 110 or more, so one mass stands for them only roughly. Many carriers would lie further from the edge than the band was followed, so the conductivity mass and the polaron's mass are rough.", "Holes, at the zone-boundary point k = (0.5, 0.5, 0): the conductivity mass is 1.8, and α uses ⟨√m⟩² = 1.9. Summed over the polar modes, α is 3.73, and with a mean phonon of 76 meV the length √(ħ/2mω) is 5.1 Å. The polaron is bound by 301 meV, and its mass is 4.9. With the band's anisotropy, the coupling adds to the polaron's mass, to first order, as α = 4.44 would in a round band. By direction and band, the masses run from about 0.91 to 6.8 or more, so one mass stands for them only roughly. So heavy a carrier, with so short a length, may really be a small polaron, which this model doesn't describe. Another valley at a point near k = (0.2, 0, 0), 0.12 eV further from the gap, is left out.", "Each band within 0.12 eV of an edge is calculated out to 0.4 Å⁻¹ from it, and interpolated smoothly between the calculated directions. The conductivity mass is from the carriers' mean squared speed in those bands, by Boltzmann's weights. Their kT is set to two fifths of the phonons' energy, so that a parabolic band's current would be carried at that energy.", "For the coupling and the range of masses, a band is taken as a parabola in each direction, which understates α and the polaron's mass where it flattens further out. Where it doesn't reach the phonons' energy, the parabola is fitted where it comes nearest to that, and is rough. In the coupling, a split-off band counts by its Boltzmann factor at 300 K, or is left out if it's over 0.04 eV away and flat in some direction. A polaron's mass is the conductivity mass times the factor that Feynman's whole solution gives for the ellipsoid that best fits its band.", "The remaining notes are on the crystal's structure and ground state.", "Learned potentials relaxed some other structures of this formula and put them higher, and DFT didn't calculate them, so one may still be lower."]}, "run_times": {"this_property": ["r²SCAN DFPT Γ-point phonons, permittivity and Born charges with their ground state (7 atoms, 147 k-points, 256-point k-mesh for the field's response in a reduced basis): 11 min on 4 vCPUs (Intel Xeon).", "r²SCAN single point with band energies, 6 runs (7 atoms, 100 k-points): from 3 s (bands at 49 k-points) to 30 s (bands at 338 k-points) on 4 vCPUs, summing to 54 s.", "Together these used 48 vCPU-minutes."]}}